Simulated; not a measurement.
{"formula": "(H3O)K2UO2(C2O4)2(HSeO3)·H2O", "space_group": "P-1", "property": "orbital make-up of the electronic states", "method": {"name": "r²SCAN+U (U = 1 eV on uranium), with Löwdin's projections of the states", "program": "dft", "known_error": "We haven't tested it with a U on an f shell, and without a U another choice of orbitals often changes a share by 10 to 60% of itself, and typically moves a centre by 0.1 eV, or by 0.3 for an early metal's d and 0.7 for a metal's p."}, "notes": ["The DFT code projects the states on free atoms' orbitals, made orthogonal by Löwdin's method, and our own script averages over energy, so counts and shares are approximate.", "A shell's centre is the mean energy of the middle 80% of its filled states, over all its element's atoms, and its marks are the means around their 10% and 90% points. Its count includes its share of the bonds, so a formally empty shell has one too.", "Energies are from the valence-band top, and states are counted down to −12 eV, or −17 for K 3p. A shell may have gaps between its marks, so its centre is a mean and needn't be a level. Weight in a distant band can pull a mark far out, and the centre too.", "The U lowers the filled states of the shell that it acts on and raises the empty ones, so these figures depend on its size.", "In reality the 5f states of U are much changed by spin–orbit coupling and by correlation, which are left out, so their figures are only a rough guide.", "The shares of the highest filled and the lowest empty state are means over any states that are degenerate with them. Those within 0.3 eV can differ, since a flatter band nearby can outweigh that state.", "The rest of the states lies in shells that aren't named, such as most elements' outer s, or in no orbital, as between the atoms. Most metals' empty p shells aren't projected on, so their neighbours' counts and shares take in part of that weight.", "The d shell of U is wide enough to take in part of the neighbours' states, so its weight in the filled states can be too high.", "These states are calculated without spin–orbit coupling, which would split Se 4p.", "The remaining notes are on the crystal's structure and ground state.", "In our tests on UO₂, CeO₂ and CeF₃, the gap in r²SCAN+U was about 1 to 3 eV too narrow (against the measured gaps in Chen and Kaltsoyannis, J. Phys. Chem. C 126, 11426, 2022; Lukens et al., Chemical Science, 2023; and Itoh et al., Journal of Luminescence, 2009).", "With spin–orbit coupling a gap in r²SCAN+U is usually too narrow, so it needn't be nearer the real one than the gap without."], "caution": "Some of these results are doubtful; see the notes after them.", "values": {"filled_shells": {"K 3p": {"electrons_per_atom": 6.0, "centre_eV": -10.95, "lower_mark_eV": -11.1, "upper_mark_eV": -10.8}, "U 6d": {"electrons_per_atom": 1.7, "centre_eV": -3.85, "lower_mark_eV": -7.1, "upper_mark_eV": -1.9}, "U 5f": {"electrons_per_atom": 2.5, "centre_eV": -1.97, "lower_mark_eV": -3.6, "upper_mark_eV": -0.8}, "H 1s": {"electrons_per_atom": 0.4, "centre_eV": -7.46, "lower_mark_eV": -8.8, "upper_mark_eV": -4.3}, "C 2p": {"electrons_per_atom": 1.9, "centre_eV": -6.17, "lower_mark_eV": -10.5, "upper_mark_eV": -2.7}, "O 2p": {"electrons_per_atom": 4.7, "centre_eV": -3.09, "lower_mark_eV": -7.1, "upper_mark_eV": -0.6}, "Se 4p": {"electrons_per_atom": 2.1, "centre_eV": -4.57, "lower_mark_eV": -7.0, "upper_mark_eV": -1.2}}, "shares_within_0.3_eV_of_the_valence_band_top_percent": {"O 2p": 83, "C 2p": 6, "Se 4p": 2, "U 5f": 1, "the rest": 8}, "shares_within_0.3_eV_of_the_conduction_band_bottom_percent": {"U 5f": 94, "O 2p": 4, "U 6d": 1, "the rest": 1}, "shares_of_the_highest_filled_state_percent": {"O 2p": 81, "C 2p": 8, "Se 4p": 1, "U 5f": 1, "the rest": 9}, "shares_of_the_lowest_empty_state_percent": {"U 5f": 98, "O 2p": 1}}, "structure": {"cell": {"a": 6.884, "b": 8.927, "c": 12.407, "alpha": 84.35, "beta": 90.31, "gamma": 86.74}, "sites": [["K", "2i", 0.1691, 0.4945, 0.2582], ["K", "2i", 0.2078, 0.9938, 0.1611], ["U", "2i", 0.3026, 0.2533, 0.7783], ["H", "2i", 0.106, 0.8448, 0.6015], ["H", "2i", 0.1478, 0.7208, 0.5071], ["H", "2i", 0.1851, 0.901, 0.4721], ["H", "2i", 0.1734, 0.7387, 0.964], ["H", "2i", 0.3251, 0.0926, 0.4027], ["H", "2i", 0.4432, 0.9362, 0.4009], ["C", "2i", 0.2328, 0.4685, 0.974], ["C", "2i", 0.2482, 0.4608, 0.5449], ["C", "2i", 0.2822, 0.3092, 0.0321], ["C", "2i", 0.3182, 0.3033, 0.5124], ["O", "2i", 0.0474, 0.2232, 0.774], ["O", "2i", 0.0901, 0.8687, 0.7156], ["O", "2i", 0.1007, 0.8283, 0.5194], ["O", "2i", 0.1607, 0.8429, 0.9238], ["O", "2i", 0.2028, 0.5753, 0.0296], ["O", "2i", 0.2166, 0.5658, 0.4721], ["O", "2i", 0.2273, 0.4686, 0.6454], ["O", "2i", 0.2271, 0.4752, 0.8712], ["O", "2i", 0.2953, 0.29, 0.1314], ["O", "2i", 0.3125, 0.9848, 0.3943], ["O", "2i", 0.3047, 0.206, 0.968], ["O", "2i", 0.336, 0.2826, 0.416], ["O", "2i", 0.3502, 0.2044, 0.5929], ["O", "2i", 0.3873, 0.0001, 0.7947], ["O", "2i", 0.4429, 0.7139, 0.2181], ["Se", "2i", 0.2815, 0.8319, 0.7985]], "relaxed_in": "r²SCAN+U (U = 1 eV on uranium)", "starting_structure": "a calculated one from the Materials Project"}, "ground_state": {"method": "r²SCAN+U", "program": "dft", "energy_above_hull_meV_per_atom": 99, "magnetic_order": "none"}, "notes_on_the_results": {"notes": ["What a shell has below the lowest energy that is counted, as in the 2s bands of N, O and F, is left out, so its count can be short. That limit may run through a band here, so the marks and centres of C 2p may depend on it.", "The highest energy at which K 3p holds most of the states is −10.78 eV, with no empty range between that and the next filled states.", "The remaining notes are on the crystal's structure and ground state.", "The ground state's band edges weren't searched for again with spin–orbit coupling, so its gap with that may be too wide."]}, "run_times": {"this_property": ["r²SCAN+U single point with density of states (58 atoms, 36 k-points, 280-point k-mesh for the density of states): 7.2 min on 16 vCPUs (Intel Xeon)."]}}